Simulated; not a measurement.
{"formula": "RaAg4S3", "space_group": "Cmcm", "property": "electric field gradients and quadrupole couplings", "method": {"name": "r²SCAN", "program": "dft", "known_error": "In our tests on 74 crystals, 83 quadrupole couplings of various elements lay typically 10% from the measured ones, and within 25% four times in five, though small ones can be far off."}, "notes": ["The gradients are for atoms at rest. Vzz is the tensor's principal value of largest size. A coupling is the size of eQVzz/h, for the isotope's tabulated quadrupole moment Q (Stone, IAEA, INDC(NDS)-0833, 2021). A site's number counts its element's sites in the structure's order.", "We haven't compared a gradient at Ra with measurement, so the known error doesn't cover it.", "The values leave out spin–orbit coupling.", "The remaining notes are on the crystal's structure and ground state.", "Nearly all the compounds of Ra from which the hull is built are copies of like elements' compounds, so a missing competing phase is likelier than usual.", "r²SCAN puts Cu's and Ag's filled d levels too high, so such a compound's gap is typically 0.6 to 1.1 eV too narrow, and can close."], "values": {"sites": {"Ag1": {"Vzz_1e21_V_per_m2": -7.26, "asymmetry": 0.6}, "Ag2": {"Vzz_1e21_V_per_m2": 12.5, "asymmetry": 0.69}, "Ra": {"Vzz_1e21_V_per_m2": 7.67, "asymmetry": 0.15}, "S1": {"Vzz_1e21_V_per_m2": -7.68, "asymmetry": 0.54, "Vzz_axis": "along b", "isotope": "33S", "quadrupole_coupling_size_MHz": 12.9, "highest_NQR_line_MHz": 6.76}, "S2": {"Vzz_1e21_V_per_m2": -6.12, "asymmetry": 0.78, "Vzz_axis": "at 61° to its shortest bond (to Ag)", "isotope": "33S", "quadrupole_coupling_size_MHz": 10.3, "highest_NQR_line_MHz": 5.63}}}, "structure": {"cell": {"a": 4.351, "b": 14.85, "c": 11.259}, "sites": [["Ag", "8f", 0, 0.0004, 0.1276], ["Ag", "8f", 0, 0.3959, 0.0198], ["Ra", "4c", 0, 0.75, 0.25], ["S", "4c", 0, 0.426, 0.25], ["S", "8f", 0, 0.1601, 0.0608]], "relaxed_in": "r²SCAN", "starting_structure": "a guess, made by putting other elements into another crystal's structure, with its cell estimated from like compounds, by learned potentials and a fit to DFT's volumes"}, "ground_state": {"method": "r²SCAN", "program": "dft", "energy_above_hull_meV_per_atom": 19, "magnetic_order": "none"}, "notes_on_the_results": {"notes": ["By Löwdin's projections, S1's p orbital along the axis of Vzz holds 1.73 electrons, and the two across it 1.61 each on average; S2's p orbital along the axis of Vzz holds 1.70 electrons, and the two across it 1.59 each on average. These counts move charge from anions to cations, so they compare only between sites with like neighbours, and to about 0.03 electron. In our tests an imbalance of under 0.2 electron followed the gradient poorly."]}, "run_times": {"this_property": ["r²SCAN single point with electric field gradients (16 atoms, 120 k-points): 46 s on 4 vCPUs (Intel Xeon).", "r²SCAN single point (16 atoms, 120 k-points): 70 s on 4 vCPUs (Intel Xeon).", "Together these used 7.7 vCPU-minutes."]}}